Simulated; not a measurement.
{"formula": "YScO2Se", "space_group": "P2_1/m", "property": "point defect", "of": {"defect": "interstitial H"}, "method": {"name": "r²SCAN supercell at one k-point, searched from several starting structures in PBEsol, corrected for its size, and set against HSE06's band edges", "program": "VASP 6.6.1, with our DFT code for the band edges and the permittivity, and pydefect 0.10.1 for the correction", "known_error": "Hydrogen's levels were 0.07 eV from measured ones on average in eight semiconductors, though in wide gaps it came out deep where a shallow state is also seen; formation energies were 0.5 eV off for Schottky and Frenkel pairs, nearly all in halides, and a like calculation of neutral oxygen vacancies was 0.8 eV off."}, "notes": ["Charges from +1 to −1 were calculated, in a supercell of 60 atoms whose images lie 10.1 Å apart. There, at one mean-value k-point, away from Γ, VASP relaxed 13 defect structures with PBEsol, and then, with r²SCAN, the best at each charge that the defect held. A relaxation stops, often at its first step in the second functional, once it is predicted to gain under 4 meV more in the first or 8 meV in the second, and that gain is counted. One that runs out of steps may have up to 50 meV left. The size correction (after Kumagai and Oba) uses a static permittivity of 11 to 21 by axis.", "H₂ is taken as no richer than at 1000 K and 1 bar, and all else is at 0 K. Steam and hydrogen's other gaseous compounds are counted only as solids at 0 K, so in a crystal that hydrogen reduces easily the true formation energy is higher.", "Only its likeliest places were calculated, so a lower one may have been missed. Only the nearest neighbours are listed, so longer bonds may be left out. HSE06 often makes so wide a gap too narrow, by a few tenths of an eV or, in the widest, by over 2 eV, so levels may lie further from one edge or both than is given, and one just inside the true gap may be missed. The edges' error also passes into the formation energies of charged states, and of those with a shallow or localised carrier.", "The remaining notes are on the crystal's structure and ground state.", "The gap in r²SCAN is typically 20 to 30% too narrow, by our tests."], "structure": {"cell": {"a": 6.378, "b": 3.935, "c": 7.322, "beta": 110.66}, "sites": [["Y", "2e", 0.1879, 0.25, 0.4343], ["Sc", "2e", 0.1562, 0.25, 0.9269], ["O", "2e", 0.9691, 0.25, 0.1038], ["O", "2e", 0.9861, 0.25, 0.6333], ["Se", "2e", 0.5328, 0.25, 0.2551]], "relaxed_in": "r²SCAN", "starting_structure": "a calculated one from the Alexandria database"}, "values": {"host_band_gap_eV": 3.25, "stable_charges": [1, -1], "transition_levels": [{"charges": "+1/-1", "above_valence_band_eV": 1.67, "below_conduction_band_eV": 1.58}], "formation_energy_with_fermi_level_at_valence_band_top_eV": {"+1": 0.19, "0": 2.6, "-1": 3.53}, "formation_energy_with_fermi_level_in_mid_gap_eV": 1.82, "growth_for_these_energies": {"favours_the_defect": "most", "chemical_potentials_from_elements_at_0_K_eV": {"H": -0.71}, "in_equilibrium_with": ["H₂ gas at 1000 K and 1 bar"]}}, "ground_state": {"method": "r²SCAN", "program": "our DFT code", "energy_above_hull_meV_per_atom": 5, "magnetic_order": "none"}, "notes_on_the_results": {"notes": ["Aligned by the mean electrostatic potential, HSE06's valence-band top lies 0.29 eV below r²SCAN's, and its conduction-band bottom 0.25 eV above r²SCAN's, whose gap is 2.70 eV with the supercell's settings. Unless it is said below, a deep level stays put while those edges move, so its depth changes by that edge's shift.", "The level (+1/−1) takes more than one electron at once (negative U), and there the charge 0 lies 0.73 eV higher.", "At a charge of +1, it has 1 O at 1.02 Å. At a charge of −1, it has 3 Y at 2.22 to 2.32 Å, 1 O at 2.51 Å and 1 Se at 2.71 Å."]}, "run_times": {"this_property": ["Our DFT code, r²SCAN single point (10 atoms, 54 k-points): 9 s on 4 vCPUs (AMD EPYC).", "Our DFT code, HSE06 single point with band energies (10 atoms, 54 k-points, bands at 3 k-points): 46 s on 16 vCPUs (AMD EPYC).", "Our DFT code, r²SCAN single point with band energies (10 atoms, 120 k-points, bands at 4 k-points): 12 s on 4 vCPUs (AMD EPYC).", "Our DFT code, r²SCAN DFPT Γ-point phonons, permittivity and Born charges with their ground state (10 atoms, 54 k-points, further k-points of its own for the field's response): 26 s on 16 vCPUs (AMD EPYC).", "pydefect, finite-size charge corrections, 13 runs: 1 to 3 s each on 4 vCPUs (AMD EPYC), summing to 27 s.", "Its runs, timed or not, include those on the perfect crystal, and any on an element, but not those behind its hull of competing phases."]}}